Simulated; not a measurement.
{"formula": "Sc3Ti", "space_group": "Imm2", "property": "relaxed structure and formation energy", "method": {"name": "r²SCAN", "program": "dft", "known_error": "On alloys and other crystals with few anions or none in our tests, it missed measured formation enthalpies by 0.05 eV per atom and volumes by 1.5% on average. Its competing phases and elements may have used any of our builds. Put on one zero, their energies agreed within 0.13 meV per atom in nine of ten, but about one magnetic run in fifty ended in another state."}, "notes": ["A learned potential took the relaxation's first steps, and DFT finished it. No distortion of lower symmetry was looked for, except any that an order of spins or orbitals brings, so the crystal may be unstable against one.", "The hull is built from a list of measured and predicted phases of these elements, in the same method. Most of those were relaxed by a learned potential and then loosely by DFT, which in a few left the potential's cell as it was.", "In our tests the cohesive energies of 22 transition metals missed by 0.4 eV per atom on average, and a compound carries its elements' errors in proportion.", "A label such as Sc1 counts that element's sites, in the structure's order.", "The formation energy is relative to hcp Sc (ferromagnetic in r²SCAN, unlike the real metal; the moments lower that metal by about 40 meV per Sc atom) and ω-Ti (lower in r²SCAN than its usual form).", "r²SCAN can give a metal moments that are too large, or that the real one lacks, and can choose the wrong order."], "caution": "Some of these results are doubtful; see the notes after them.", "values": {"formation_energy_eV_per_atom": 0.06, "energy_above_hull_meV_per_atom": 60, "cohesive_energy_eV_per_atom": 4.13, "band_gap_eV": 0.0, "states_at_fermi_level_per_eV_per_atom": 0.3, "unenhanced_sommerfeld_coefficient_mJ_per_K2_per_mol_of_atoms": 0.7, "density_g_per_cm3": 3.29, "volume_Å3_per_atom": 23.06, "magnetic_order": "antiferromagnetic", "kind_of_order_is_decided_in_this_method": true, "net_moment_μB_per_formula_unit": 0.0, "dimensions_of_bonding": 3, "is_polar": true, "nearest_neighbours_Å": {"Sc–Sc": 3.09, "Sc–Ti": 3.09}, "neighbours": {"Sc1": "8 Sc (2 at 3.09, 2 at 3.25 and 4 at 3.26 Å) and 4 Ti (2 at 3.19 and 2 at 3.21 Å) [anticuboctahedron]", "Sc2": "3 Ti (2 at 3.09 and 1 at 3.25 Å) and 9 Sc at 3.09 to 3.26 Å [anticuboctahedron]", "Ti": "10 Sc at 3.09 to 3.25 Å and 2 Ti at 3.25 Å [anticuboctahedron]"}, "lowest_mixture_of_other_formulas": [{"formula": "Sc", "share_of_atoms": 0.75}, {"formula": "Ti", "share_of_atoms": 0.25}], "energy_above_that_mixture_meV_per_atom": 60}, "structure": {"cell": {"a": 3.249, "b": 10.292, "c": 5.516}, "sites": [["Sc", "2a", 0, 0, 0], ["Sc", "4d", 0, 0.2399, 0.3375], ["Ti", "2b", 0, 0.5, 0.0019]], "relaxed_in": "r²SCAN", "before_relaxation": {"source": "a calculated one from the Alexandria database", "space_group": "Imm2", "cell": {"a": 3.212, "b": 10.007, "c": 5.575}, "sites": [["Sc", "2a", 0, 0, 0], ["Sc", "4d", 0, 0.2416, 0.3424], ["Ti", "2b", 0, 0.5, 0.0077]]}}, "notes_on_the_results": {"notes": ["The states at the Fermi level are averaged over about 0.1 eV. Its bands overlap so little that this average may be what gives it most of them, so they and the Sommerfeld coefficient are only rough.", "Another structure of this formula, one from OQMD in space group P6_3/mmc, lies 20 meV per atom above the crystal.", "In its magnetic order, a distortion strains the crystal by up to 0.4%, which is averaged out in the structure that is given.", "It has no gap, as the valence and conduction bands overlap, by at least 0.08 eV."]}, "run_times": {"relaxation_and_ground_state": ["The learned potential PET-MAD, first guess at the structure, which DFT may not use (4 atoms): 19 s on 4 vCPUs (Intel Xeon).", "r²SCAN single point, 8 runs: from 7 s (4 atoms, 480 k-points, light settings) to 31 s (8 atoms, 240 k-points, spin-polarised, light settings) on 4 vCPUs (Intel Xeon), summing to 2.5 min.", "r²SCAN single point, 9 runs (spin-polarised): from 6 s (8 atoms, 240 k-points, light settings) to 45 s (16 atoms, 120 k-points, light settings) on 16 vCPUs, summing to 2.6 min.", "r²SCAN relaxation, 6 runs (spin-polarised): from 16 s (4 atoms, 432 k-points, 6 steps) to 99 s (4 atoms, 2,304 k-points, 5 steps) on 16 vCPUs (Intel Xeon), summing to 4.7 min.", "r²SCAN single point with band energies, 3 runs (8 atoms, 540 k-points, spin-polarised): from 32 s (bands at 320 k-points) to 82 s (bands at 11 k-points) on 16 vCPUs, summing to 2.7 min.", "Together these used 2.9 vCPU-hours."]}}